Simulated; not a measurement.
{"formula": "YSc2Cu4Si4", "space_group": "Immm", "property": "plasma frequency and Fermi velocity", "method": {"name": "r²SCAN", "program": "The DFT code and BoltzTraP2 26.3.1", "known_error": "In our tests on 28 metals, its plasma frequencies missed the measured ones by 13% in the median and were mostly too high, most of all in the magnets Fe and FeSn, at 1.7 and 2.6 times the measured."}, "notes": ["BoltzTraP2 interpolated the bands from 520 irreducible k-points. The sums over the Fermi surface are at 300 K, without spin–orbit coupling. The plasma frequency is Drude's, unscreened. All electrons are taken to have one mean free path λ, which isn't calculated. Correlations that make electrons heavier are left out."], "values": {"plasma_frequency_eV": 3.13, "rms_fermi_velocity_1e5_m_per_s": 5.28, "resistivity_times_mean_free_path_1e-16_ohm_m2": 28.7, "lowest_plasma_frequency_eV": 2.43, "highest_plasma_frequency_eV": 3.69, "resistivity_times_mean_free_path_along_best_axis_1e-16_ohm_m2": 22.6, "resistivity_times_mean_free_path_along_worst_axis_1e-16_ohm_m2": 46.6}, "structure": {"cell": {"a": 3.963, "b": 6.52, "c": 13.171}, "sites": [["Y", "2a", 0, 0, 0], ["Sc", "4j", 0.5, 0, 0.3734], ["Cu", "8l", 0, 0.3067, 0.3278], ["Si", "4h", 0, 0.1804, 0.5], ["Si", "4i", 0, 0, 0.2209]], "relaxed_in": "r²SCAN", "starting_structure": "a calculated one from the Open Quantum Materials Database"}, "ground_state": {"method": "r²SCAN", "program": "dft", "energy_above_hull_meV_per_atom": 0, "magnetic_order": "none"}, "notes_on_the_results": {"notes": ["The plasma frequency is 3.69 eV along a, 3.16 along b and 2.43 along c, with a root mean square of 3.13. On their own k-mesh, these sums have 0.21 states per eV and atom at the Fermi level.", "The resistivity times λ is 22.6 × 10⁻¹⁶ Ω m² along a, 25.6 along b and 46.6 along c, with a harmonic mean of 28.7."]}, "run_times": {"this_property": ["r²SCAN single point with band energies, 5 runs (11 atoms, 240 k-points): from 9 s (bands at 77 k-points) to 16 s (bands at 520 k-points) on 16 vCPUs (AMD EPYC), summing to 68 s.", "BoltzTraP2, band interpolation and Boltzmann transport, 3 runs (11 atoms, 4 bands): from 3 s (77 irreducible k-points) to 6 s (520 irreducible k-points) on 4 vCPUs (AMD EPYC), summing to 13 s.", "Together these used 19 vCPU-minutes."]}}